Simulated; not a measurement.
{"formula": "Cs2Sn2SeS2", "space_group": "C2/m", "property": "electric field gradients and quadrupole couplings", "method": {"name": "r²SCAN+rVV10", "program": "dft", "known_error": "In our tests on 74 crystals, 83 quadrupole couplings of various elements lay typically 10% from the measured ones, and within 25% four times in five, though small ones can be far off."}, "notes": ["The gradients are for atoms at rest. Vzz is the tensor's principal value of largest size. A coupling is the size of eQVzz/h, for the isotope's tabulated quadrupole moment Q (Stone, IAEA, INDC(NDS)-0833, 2021).", "Spin–orbit coupling is left out, which can move the gradients at and beside Sn. In our tests it moved some heavy elements' by next to nothing, and Bi's in Bi₂Se₃ by over half."], "caution": "Some of these results are doubtful; see the notes after them.", "values": {"sites": {"Cs": {"Vzz_1e21_V_per_m2": -7.32, "asymmetry": 0.84, "isotope": "133Cs", "quadrupole_coupling_size_MHz": 0.607, "highest_NQR_line_MHz": 0.12}, "Sn": {"Vzz_1e21_V_per_m2": -7.52, "asymmetry": 0.31}, "Se": {"Vzz_1e21_V_per_m2": 37.6, "asymmetry": 0.24}, "S": {"Vzz_1e21_V_per_m2": -7.37, "asymmetry": 0.9, "Vzz_axis": "along a", "isotope": "33S", "quadrupole_coupling_size_MHz": 12.4, "highest_NQR_line_MHz": 6.96}}}, "structure": {"cell": {"a": 13.615, "b": 3.99, "c": 10.055, "beta": 122.24}, "sites": [["Cs", "4i", 0.4452, 0, 0.6655], ["Sn", "4i", 0.2284, 0, 0.1198], ["Se", "2a", 0, 0, 0], ["S", "4i", 0.1962, 0, 0.6797]], "relaxed_in": "r²SCAN+rVV10", "starting_structure": "a calculated one from the Alexandria database"}, "ground_state": {"method": "r²SCAN+rVV10", "program": "dft", "energy_above_hull_meV_per_atom": 59, "magnetic_order": "none"}, "notes_on_the_results": {"notes": ["By Löwdin's projections, S's p orbital along the axis of Vzz holds 1.69 electrons, and the two across it 1.48 each on average. These counts move charge from anions to cations, so they compare only between sites with like neighbours, and to about 0.03 electron. In our tests such counts followed large changes of a gradient, but not always those of about 10%.", "Where the asymmetry is near 1, Vzz's sign and axis say little.", "The remaining notes are on the crystal's structure and ground state.", "At its size, the gap in r²SCAN+rVV10 is typically 20 to 40% too narrow, by our tests, and can be under half the real one."]}, "run_times": {"this_property": ["r²SCAN+rVV10 single point with electric field gradients (7 atoms, 180 k-points): 24 s on 4 vCPUs (Intel Xeon).", "r²SCAN+rVV10 single point (7 atoms, 180 k-points): 33 s on 4 vCPUs (Intel Xeon).", "Together these used 3.8 vCPU-minutes."]}}